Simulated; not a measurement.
{"formula": "Ba3Al2S6", "space_group": "C2/c", "property": "surface energy and band edges", "of": {"face": "(0 0 1)", "termination": "Ba, with S at 0.30 Å beneath it as cut"}, "method": {"name": "r²SCAN+rVV10 on a slab, with HSE06 for the band edges that are marked so", "program": "dft", "known_error": "In our tests on ten faces, ionisation energies were on average 0.4 eV off in HSE06 and 0.8 in r²SCAN, and up to 1.1 and 1.7 too low (MgO), and seven faces' affinities 0.3 and 0.4 eV off on average, and up to 0.9 and 1.2; the surface energy is untested."}, "notes": ["The band edges are the crystal's own, and leave out the face's states in the gap.", "The cut parts a slightly buckled plane of atoms, and a face that ends in the whole plane can have very different values.", "The cut breaks 15.3 Ba–S (3.12 to 3.42 Å) and 3.1 Al–S (2.32 Å) bonds per nm², for the two new faces together.", "The slab is bare and stoichiometric. A learned potential (PET-OMat) chose its cut and starting positions, from which r²SCAN+rVV10 relaxed it, with its middle held. A reconstruction may have been missed.", "The remaining notes are on the crystal's structure and ground state.", "The gap in r²SCAN+rVV10 is typically 20 to 30% too narrow, by our tests."], "caution": "Some of these results are doubtful; see the notes after them.", "structure": {"cell": {"a": 9.053, "b": 14.452, "c": 8.983, "beta": 91.94}, "sites": [["Ba", "4e", 0, 0.0358, 0.25], ["Ba", "8f", 0.0987, 0.3627, 0.01], ["Al", "8f", 0.1831, 0.1652, 0.5672], ["S", "8f", 0.0587, 0.1433, 0.9565], ["S", "8f", 0.1833, 0.4503, 0.3366], ["S", "8f", 0.2273, 0.3069, 0.6675]], "relaxed_in": "r²SCAN+rVV10", "starting_structure": "a guess, made by putting other elements into another crystal's structure, and relaxing or resizing it with learned potentials", "slab": {"atoms": 66, "thickness_A": 26.9, "surface_cell": {"a": 8.53, "b": 8.53, "gamma": 115.9}}}, "values": {"surface_energy_J_per_m2": 0.68, "ionisation_energy_eV": 5.28, "electron_affinity_eV": 1.9, "ionisation_energy_hse06_eV": 5.65, "electron_affinity_hse06_eV": 1.63, "gap_at_face_eV": 3.02, "filled_surface_states_above_valence_top_eV": 0.36, "tensile_surface_stress_averaged_over_directions_N_per_m": 0.4, "outer_atoms_move_out_from_slab_middle_A": {"Ba": -0.72}}, "ground_state": {"method": "r²SCAN+rVV10", "program": "dft", "energy_above_hull_meV_per_atom": 3, "magnetic_order": "none"}, "notes_on_the_results": {"notes": ["Relaxing moves Al atoms by up to 1.0 Å, so the values are of a face that has rearranged, and may no longer end as it was cut."]}, "run_times": {"this_property": ["The learned potential PET-OMat, first guess at the structure, which DFT may not use (22 atoms): 8 s on 4 vCPUs (AMD EPYC).", "The learned potential PET-OMat, screening and relaxations of candidate slabs, 3 runs (at most 128 atoms): from 50 s (1 face) to 6.1 min (16 faces) on 16 vCPUs, summing to 8.6 min.", "r²SCAN+rVV10 relaxation in a fixed cell, 6 runs (4 k-points, cell with vacuum): from 21 s (44 atoms, 4 steps) to 42 s (66 atoms, 5 steps) on 16 vCPUs (AMD EPYC), summing to 3.1 min.", "r²SCAN+rVV10 single point, 12 runs: from 7 s (22 atoms, 3×3×3 k-mesh) to 40 s (66 atoms, 9 k-points, cell with vacuum) on 16 vCPUs, summing to 3.8 min.", "r²SCAN+rVV10 single point with band energies, 3 runs (66 atoms, cell with vacuum): from 70 s (6 k-points, bands at 17 k-points) to 85 s (9 k-points, bands at 17 k-points) on 16 vCPUs (AMD EPYC), summing to 3.9 min.", "r²SCAN+rVV10 single point with band energies, 2 runs (22 atoms, bands at 1 k-point): 40 s (12 k-points) and 44 s (18 k-points) on 4 vCPUs (Intel Xeon).", "HSE06 single point with band energies (22 atoms, 12 k-points, bands at 3 k-points): 26 s on 16 vCPUs (AMD EPYC).", "HSE06 single point, 3 runs (44 atoms, cell with vacuum): from 37 s (2 k-points) to 67 s (4 k-points) on 16 vCPUs (AMD EPYC), summing to 2.7 min.", "Together these used 6.1 vCPU-hours.", "These runs were for 3 cuts of its faces together."]}}